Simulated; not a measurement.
{"formula": "NaBa4Bi3O12", "space_group": "Im-3m", "property": "spin–orbit splittings at the band edges", "method": {"name": "r²SCAN with spin–orbit coupling", "program": "dft", "known_error": "In our tests on 11 semiconductors with no atom heavier than tellurium, r²SCAN's split-off energies were typically 5% under the measured ones (in Carrier and Wei, arXiv:cond-mat/0403409), while its gaps are usually too narrow, and its spin splittings have had only one test against measurement (Sakano et al., arXiv:1205.3005)."}, "notes": ["The bands, and so the gap, were made self-consistent with spin–orbit coupling, with no atom moved.", "The crystal has an inversion, which with time reversal keeps every level twofold, so no band's spins are split.", "The remaining notes are on the crystal's structure and ground state.", "The gap in r²SCAN is typically 20 to 30% too narrow, by our tests."], "structure": {"cell": {"a": 8.559}, "sites": [["Na", "2a", 0, 0, 0], ["Ba", "8c", 0.25, 0.25, 0.25], ["Bi", "6b", 0, 0.5, 0.5], ["O", "12d", 0.25, 0, 0.5], ["O", "12e", 0.2663, 0, 0]], "relaxed_in": "r²SCAN", "starting_structure": "a calculated one from the Materials Project"}, "values": {"r²SCAN_gap_without_the_coupling_eV": 1.12, "r²SCAN_gap_with_the_coupling_eV": 1.15, "valence_top_at": "H", "conduction_bottom_at": "Γ", "valence_spin_splitting_meV": 0, "valence_spin_splitting_coefficient_α_eV_Å": 0, "conduction_spin_splitting_meV": 0, "conduction_spin_splitting_coefficient_α_eV_Å": 0}, "ground_state": {"method": "r²SCAN", "program": "dft", "energy_above_hull_meV_per_atom": 0, "magnetic_order": "none"}, "notes_on_the_results": {"notes": ["Without the coupling, the valence edge at H is a threefold level. With it, the second pair of levels there lies under 1 meV lower than the first, and the third 20 meV lower. The closest fit to one threefold level has a split-off energy of 20 meV. That doesn't count as a value, since without the coupling another level lies 568 meV lower, and the coupling here may be strong enough to mingle the two.", "Without the coupling, the conduction edge isn't a threefold level that lies clear of the other bands, so it gets no split-off energy."]}, "run_times": {"this_property": ["r²SCAN+SOC single point with band energies (20 atoms, 3×3×3 k-mesh, with a search for the band edges over many further k-points): 13 s on 16 vCPUs (AMD EPYC)."]}}